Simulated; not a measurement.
{"formula": "LaRhPdSnSb", "space_group": "P4/nmm", "property": "Mössbauer parameters", "of": {"nucleus": "121Sb"}, "method": {"name": "r²SCAN", "program": "dft", "known_error": "In our tests its isomer shifts missed 16 measured ones by 0.5 mm/s on average, and its quadrupole couplings missed 83 measured ones of various elements, three of them Sb's, by 10% in the median."}, "notes": ["The parameters are for atoms at rest. Velocities are for the γ ray of 37.13 keV. The coupling is eQVzz, for the ground level's tabulated quadrupole moment Q of −543 mb (Stone, IAEA, INDC(NDS)-0833, 2021).", "The isomer shift is against InSb, from the density at the nucleus by a straight line that is fitted to the measured shifts of 16 sites. In our tests that line put InSb itself at +0.47 mm/s, and not at zero. How well it ranks similar crystals hasn't been tested.", "Spin–orbit coupling is left out, which can move the gradients at and beside Sn and Sb. In our tests it moved some heavy elements' by next to nothing, and Bi's in Bi₂Se₃ by over half."], "caution": "Some of these results are doubtful; see the notes after them.", "structure": {"origin_choice": 2, "cell": {"a": 4.565, "c": 10.671}, "sites": [["La", "2c", 0.25, 0.25, 0.2443], ["Rh", "2c", 0.25, 0.25, 0.6249], ["Pd", "2a", 0.75, 0.25, 0], ["Sn", "2b", 0.75, 0.25, 0.5], ["Sb", "2c", 0.25, 0.25, 0.8641]], "relaxed_in": "r²SCAN", "starting_structure": "a calculated one from the Open Quantum Materials Database"}, "values": {"sites": {"Sb": {"isomer_shift_mm_per_s": 1.84, "quadrupole_coupling_mm_per_s": -0.45, "Vzz_1e21_V_per_m2": 1.03, "asymmetry": 0, "Vzz_axis": "along c (towards a neighbouring Rh)"}}}, "ground_state": {"method": "r²SCAN", "program": "dft", "energy_above_hull_meV_per_atom": 7, "magnetic_order": "none"}, "notes_on_the_results": {"notes": ["At Sb, a coarser mesh of k-points changes the quadrupole coupling by 0.03 mm/s.", "By Löwdin's projections, Sb's valence shell holds 1.51 s and 3.56 p electrons, of which the p orbital along the axis of Vzz holds 1.14 electrons, and the two across it 1.21 each on average. These counts move charge from anions to cations, so they compare only between sites with like neighbours, and to about 0.03 electron. In our tests an imbalance of under 0.2 electron followed the gradient poorly. In a few test crystals an s electron was worth about −19 mm/s of shift, and a p electron +1."]}, "run_times": {"this_property": ["r²SCAN single point with electric field gradients (10 atoms, 1,800 k-points): 15 s on 16 vCPUs (AMD EPYC).", "r²SCAN single point with electric field gradients (10 atoms, 784 k-points): 34 s on 4 vCPUs (AMD EPYC).", "r²SCAN single point (10 atoms, 384 k-points): 34 s on 4 vCPUs (AMD EPYC).", "Together these used 8.5 vCPU-minutes."]}}